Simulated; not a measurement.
{"material": "amorphous SiO₂/largely crystalline HfO₂ with an oxide layer of 75% Ho and 25% Ce", "family": "dipole layers between amorphous silica and largely crystalline hafnia", "design": {"dopant": "Ho", "codopant": "Ce", "share": 25}, "added_cations_1e14_per_cm2": {"Ce": 1.81, "Ho": 5.44}, "method": "Learned potentials made this structure. NEP89 quenched the two films, and PET-MAD relaxed them, and then, with every mass set to 25 u, melted the middle of the stack at 5000 K, held it at 3200 K for 4.5 ps, cooled it to 1400 K in 9 ps and then to 100 K, and relaxed it. r²SCAN in our DFT code at 500 eV (PAW, Γ point, dipole correction) then relaxed it for up to 12 steps, towards 0.12 eV/Å. Atoms tagged 0 stayed where the potentials put them, and those tagged 2 moved as one body. The undoped stacks' and crystalline oxides' values were calculated beforehand in our DFT code, with the same PAW files. A threshold shift is the vacuum step of a blank, which is the same stack with a layer of HfO₂, less this stack's. The learned potential is poor for open 4f shells, so it melted Y in place of Ho, and only the DFT relaxation tells the two apart. There Ho is trivalent, with its 4f electrons held in the core, so their levels are left out of the gap.", "check_against_measurements": "This method missed its check: for six elements, differences between mean shifts were 0.32 V off, where 0.25 was allowed and predicting no change gives 0.44. That supports a large change's direction, and not its size. The other quantities are unchecked. No measured shift was compared for Ce. No measured shift was compared for Ho.", "limits": "There is no silicon channel, gate metal or fixed charge, and the layer was put at the interface by hand. The potentials have no explicit long-range electrostatics. PET-MAD's energies favour large dipoles more than r²SCAN's do, so it probably exaggerates differences between layers. The slab's free faces can set its gap. The melt's height is fixed by an assumed volume for each oxide, which the added thickness mostly repeats.", "note": "This is one small glass. Its step scatters from glass to glass by 0.6 to 1.2 V, depending on the layer, so only the mean of many is a prediction. A state's shares are as our DFT code divides it among the atoms, and another division would give other shares.", "caution": "Some of these results are doubtful; see the notes after them.", "zero_of_the_shifts": "The blank only adds HfO₂ to HfO₂, which should shift nothing, yet its vacuum step lies 0.26 ± 0.05 V from that of the stack with no layer, for an unknown cause. So the zero of these shifts is unsure by about that much, and those from the blank were mostly more negative than the measured ones.", "threshold_shift_of_all_cells_V": {"mean": -0.411, "standard_error": 0.067, "cells": 126, "mean_from_the_stack_with_no_layer": -0.133}, "r2SCAN": {"vacuum_step_hafnia_less_silica_eV": -1.28, "slab_gap_eV": 1.612, "highest_filled_state_shares": {"O": 0.93, "Si": 0.03, "Hf": 0.0, "Ho": 0.01, "Ce": 0.03}, "lowest_empty_state_shares": {"O": 0.03, "Si": 0.0, "Hf": 0.0, "Ho": 0.0, "Ce": 0.97}, "threshold_shift_V": -0.182, "largest_force_left_eV_per_angstrom": 0.319, "dopants": {"Ce": {"effective_coordination_number": 4.65, "oxygen_bond_angstrom": 2.226, "share_of_its_oxygens_on_Si": 0.17, "share_of_its_oxygens_on_Hf": 0.75}, "Ho": {"effective_coordination_number": 5.27, "oxygen_bond_angstrom": 2.247, "share_of_its_oxygens_on_Si": 0.43, "share_of_its_oxygens_on_Hf": 0.61}}, "Si_O_Si_bridges": 42, "oxygens_on_one_Si": 12, "O_O_bonds": 0}, "structure_from_the_learned_potentials": {"cell_angstrom": [10.5, 10.5, 29.0], "elements": "O Si O O O O O O O O O O O Si Si Si O O Si Si O O O O Si Si O Si Si O Si O Si O O O O Si O Si Si O O O Si O O O O O Si O O O O O O O Si O Si O Si O O Si Si Si Si O O O Hf O O Hf Hf O O O O O O O O O O O O Hf O O O Hf O Hf O O O O O O Hf O Hf O O Hf Hf Hf O O Hf O O O Hf Hf O O O O Hf O Hf Hf O Hf O Hf O Hf O O Hf Hf O O O Hf O O O Hf O O Ho Ho O O Ce Ce O O O O Ho Ho Ho O O O Ho O O", "tags": "011001110001000011001101111100011001001110000010100101100001111000110011111211222221112122211112112122211122112122221122112121221122211222111212111111111111111111111", "positions_angstrom": [[9.02, 7.674, 6.046], [7.654, 9.076, 12.324], [3.382, 6.227, 10.802], [6.569, 7.898, 8.656], [5.704, 0.952, 7.698], [5.165, 6.624, 12.711], [1.472, 6.345, 15.69], [2.64, 1.88, 9.376], [7.184, 9.766, 6.108], [5.627, 4.313, 5.48], [6.888, 3.154, 7.365], [1.017, 2.48, 11.318], [9.786, 10.264, 6.006], [10.114, 6.482, 6.384], [3.222, 9.884, 6.326], [6.782, 3.162, 5.737], [3.594, 4.613, 15.298], [2.588, 6.115, 13.338], [4.653, 4.762, 6.746], [9.652, 3.538, 6.021], [5.733, 5.921, 10.337], [1.134, 7.321, 10.521], [3.261, 10.345, 7.878], [5.932, 2.522, 9.727], [6.133, 5.508, 11.821], [2.1, 6.214, 9.785], [1.85, 9.917, 10.202], [2.259, 5.309, 14.712], [9.175, 4.836, 8.643], [6.327, 1.685, 5.246], [5.993, 0.391, 6.174], [8.336, 1.734, 10.693], [1.54, 8.718, 11.296], [0.166, 2.249, 5.879], [3.303, 5.57, 6.321], [9.185, 3.443, 12.754], [5.41, 5.811, 7.712], [2.508, 6.942, 6.738], [6.714, 10.395, 9.785], [4.786, 2.747, 12.32], [7.554, 9.062, 9.321], [2.224, 7.022, 8.331], [3.272, 8.268, 6.246], [9.987, 6.098, 7.976], [8.67, 9.215, 6.537], [1.891, 0.118, 5.705], [8.085, 8.585, 10.81], [4.352, 3.371, 7.582], [5.856, 1.522, 11.895], [10.084, 5.055, 5.574], [0.534, 0.724, 6.408], [9.569, 4.486, 10.194], [1.067, 7.062, 6.027], [3.536, 3.132, 11.417], [5.65, 4.114, 12.48], [8.748, 9.251, 8.158], [8.274, 3.358, 5.165], [9.363, 3.619, 7.604], [5.638, 2.512, 8.171], [1.902, 4.559, 9.716], [6.827, 1.369, 10.502], [7.716, 5.507, 11.953], [9.226, 4.787, 11.785], [4.597, 10.316, 5.606], [0.81, 0.624, 8.038], [6.348, 6.304, 8.912], [2.2, 3.057, 10.438], [3.519, 6.881, 12.266], [2.168, 0.381, 8.928], [7.698, 5.417, 8.907], [4.222, 2.198, 16.622], [10.242, 5.845, 12.391], [0.643, 7.296, 17.225], [4.125, 7.806, 15.093], [8.272, 9.505, 17.753], [2.084, 0.881, 23.402], [2.053, 9.856, 19.513], [2.259, 3.516, 18.177], [3.833, 7.28, 23.834], [3.833, 10.087, 23.775], [7.332, 10.088, 23.783], [7.335, 2.03, 23.833], [3.834, 4.837, 23.78], [9.075, 3.622, 17.942], [8.962, 1.441, 19.376], [7.332, 3.75, 20.183], [9.073, 4.884, 21.826], [7.05, 6.28, 19.142], [9.082, 7.605, 22.019], [9.082, 0.883, 23.405], [5.582, 10.132, 21.821], [4.488, 2.233, 13.845], [0.888, 6.075, 18.887], [5.48, 9.834, 19.6], [0.294, 8.969, 20.146], [2.084, 6.132, 23.407], [10.45, 8.647, 15.784], [5.522, 8.613, 18.018], [9.072, 10.132, 21.821], [7.211, 2.561, 15.36], [7.331, 4.839, 23.788], [5.582, 4.883, 21.826], [5.584, 0.882, 23.406], [5.891, 1.293, 19.121], [5.546, 5.099, 19.701], [3.768, 8.973, 20.256], [3.833, 2.028, 23.833], [0.334, 3.468, 22.307], [0.392, 2.293, 18.562], [2.241, 4.873, 19.661], [2.081, 4.879, 21.824], [5.794, 3.848, 18.048], [3.835, 8.717, 22.304], [2.084, 2.353, 22.015], [5.584, 7.604, 22.021], [2.081, 10.128, 21.82], [5.987, 7.97, 14.383], [7.357, 7.712, 17.667], [0.331, 10.087, 23.772], [0.334, 7.28, 23.833], [2.229, 0.181, 15.558], [2.044, 1.383, 19.475], [0.334, 8.716, 22.303], [1.29, 4.022, 14.464], [7.333, 3.473, 22.31], [9.118, 9.954, 19.482], [7.335, 7.281, 23.835], [3.834, 3.468, 22.306], [0.374, 3.71, 20.124], [7.445, 2.584, 18.66], [0.335, 2.028, 23.832], [9.082, 6.134, 23.41], [5.586, 2.355, 22.021], [7.33, 9.066, 20.146], [0.313, 0.126, 15.986], [5.584, 6.133, 23.411], [9.084, 2.356, 22.019], [0.332, 4.838, 23.778], [5.86, 9.755, 15.345], [3.845, 2.162, 18.592], [3.8, 0.095, 18.366], [2.083, 7.602, 22.017], [9.259, 6.956, 17.888], [7.333, 8.722, 22.307], [0.266, 0.158, 18.124], [8.045, 7.94, 13.447], [2.562, 2.396, 15.222], [6.504, 0.846, 14.032], [8.21, 0.016, 12.812], [10.113, 1.211, 14.451], [9.505, 3.525, 15.084], [3.878, 9.314, 16.477], [6.075, 9.246, 12.715], [3.991, 3.519, 20.178], [0.415, 9.113, 12.375], [2.984, 8.403, 12.106], [9.908, 1.365, 12.142], [9.24, 5.325, 19.457], [10.124, 7.344, 13.825], [3.865, 6.006, 19.359], [0.595, 2.221, 16.568], [9.33, 5.438, 15.125], [5.513, 3.814, 15.854], [6.803, 6.974, 15.921], [2.058, 8.584, 17.838]]}, "structure_after_r2SCAN": {"cell_angstrom": [10.5, 10.5, 29.0], "elements": "O Si O O O O O O O O O O O Si Si Si O O Si Si O O O O Si Si O Si Si O Si O Si O O O O Si O Si Si O O O Si O O O O O Si O O O O O O O Si O Si O Si O O Si Si Si Si O O O Hf O O Hf Hf O O O O O O O O O O O O Hf O O O Hf O Hf O O O O O O Hf O Hf O O Hf Hf Hf O O Hf O O O Hf Hf O O O O Hf O Hf Hf O Hf O Hf O Hf O O Hf Hf O O O Hf O O O Hf O O Ho Ho O O Ce Ce O O O O Ho Ho Ho O O O Ho O O", "tags": "011001110001000011001101111100011001001110000010100101100001111000110011111211222221112122211112112122211122112122221122112121221122211222111212111111111111111111111", "positions_angstrom": [[9.02, 7.674, 6.046], [7.773, 9.098, 12.093], [3.531, 6.426, 10.625], [6.569, 7.898, 8.656], [5.704, 0.952, 7.698], [5.232, 6.704, 12.628], [1.51, 6.631, 15.361], [2.614, 1.884, 9.42], [7.184, 9.766, 6.108], [5.627, 4.313, 5.48], [6.888, 3.154, 7.365], [1.239, 2.563, 11.534], [9.786, 10.264, 6.006], [10.114, 6.482, 6.384], [3.222, 9.884, 6.326], [6.782, 3.162, 5.737], [3.582, 4.799, 15.084], [2.653, 6.187, 13.07], [4.653, 4.762, 6.746], [9.652, 3.538, 6.021], [5.764, 5.8, 10.314], [1.184, 7.314, 10.564], [3.261, 10.345, 7.878], [5.974, 2.484, 9.723], [6.205, 5.581, 11.812], [2.158, 6.248, 9.786], [1.822, 9.929, 10.172], [2.271, 5.507, 14.484], [9.175, 4.836, 8.643], [6.327, 1.685, 5.246], [5.993, 0.391, 6.174], [8.494, 1.844, 10.446], [1.593, 8.747, 11.276], [0.166, 2.249, 5.879], [3.303, 5.57, 6.321], [9.083, 3.499, 12.676], [5.41, 5.811, 7.712], [2.508, 6.942, 6.738], [6.83, 10.402, 9.793], [5.026, 2.79, 12.282], [7.588, 9.038, 9.285], [2.224, 7.022, 8.331], [3.272, 8.268, 6.246], [9.987, 6.098, 7.976], [8.67, 9.215, 6.537], [1.891, 0.118, 5.705], [8.248, 8.475, 10.663], [4.352, 3.371, 7.582], [6.203, 1.656, 11.937], [10.084, 5.055, 5.574], [0.534, 0.724, 6.408], [9.616, 4.515, 10.184], [1.067, 7.062, 6.027], [3.776, 3.127, 11.35], [5.795, 4.211, 12.581], [8.748, 9.251, 8.158], [8.274, 3.358, 5.165], [9.363, 3.619, 7.604], [5.638, 2.512, 8.171], [2.014, 4.586, 9.818], [6.992, 1.396, 10.446], [7.783, 5.662, 11.919], [9.241, 4.867, 11.75], [4.597, 10.316, 5.606], [0.81, 0.624, 8.038], [6.348, 6.304, 8.912], [2.345, 3.084, 10.512], [3.632, 7.015, 12.113], [2.168, 0.381, 8.928], [7.698, 5.417, 8.907], [4.173, 2.307, 16.21], [10.296, 5.821, 12.421], [0.744, 7.61, 16.946], [4.175, 8.174, 14.788], [8.397, 9.962, 17.172], [2.208, 1.17, 22.899], [2.176, 10.154, 19.097], [2.327, 3.771, 17.701], [3.958, 7.568, 23.331], [3.957, 10.375, 23.272], [7.456, 10.377, 23.279], [7.459, 2.319, 23.33], [3.958, 5.126, 23.277], [9.273, 3.971, 17.483], [9.024, 1.732, 18.801], [7.432, 4.039, 19.604], [9.198, 5.172, 21.323], [7.13, 6.556, 18.65], [9.207, 7.894, 21.516], [9.207, 1.172, 22.902], [5.706, 10.42, 21.318], [4.677, 2.329, 13.791], [0.949, 6.266, 18.434], [5.591, 10.156, 19.129], [0.42, 9.249, 19.673], [2.208, 6.42, 22.904], [10.458, 8.853, 15.497], [5.63, 8.992, 17.529], [9.197, 10.421, 21.317], [7.353, 2.715, 15.727], [7.456, 5.128, 23.285], [5.707, 5.172, 21.322], [5.709, 1.171, 22.903], [6.015, 1.586, 18.604], [5.66, 5.352, 19.2], [3.899, 9.244, 19.771], [3.958, 2.316, 23.329], [0.459, 3.757, 21.804], [0.487, 2.582, 18.144], [2.362, 5.141, 19.185], [2.206, 5.168, 21.321], [5.707, 4.074, 17.573], [3.96, 9.006, 21.8], [2.209, 2.642, 21.512], [5.708, 7.893, 21.518], [2.205, 10.417, 21.316], [6.073, 8.216, 14.136], [7.466, 8.088, 17.303], [0.456, 10.376, 23.269], [0.459, 7.568, 23.329], [2.076, 0.425, 15.078], [2.139, 1.677, 19.054], [0.458, 9.005, 21.799], [1.273, 4.239, 14.267], [7.458, 3.762, 21.806], [9.236, 10.242, 18.967], [7.459, 7.57, 23.332], [3.959, 3.757, 21.803], [0.472, 3.966, 19.675], [7.513, 2.859, 17.955], [0.46, 2.317, 23.328], [9.207, 6.422, 22.907], [5.71, 2.644, 21.517], [7.454, 9.326, 19.588], [0.178, 0.307, 15.693], [5.709, 6.421, 22.907], [9.208, 2.645, 21.515], [0.457, 5.126, 23.274], [6.042, 10.045, 14.976], [3.931, 2.45, 18.17], [3.889, 0.392, 17.97], [2.208, 7.891, 21.514], [9.388, 7.534, 17.799], [7.458, 9.011, 21.803], [0.414, 0.42, 17.741], [8.17, 8.126, 13.345], [2.549, 2.554, 14.821], [7.195, 1.06, 14.054], [8.333, 0.071, 12.402], [9.482, 1.279, 14.369], [9.589, 3.893, 15.027], [3.936, 9.751, 16.04], [6.18, 9.183, 12.329], [4.074, 3.803, 19.72], [0.493, 9.133, 12.368], [3.084, 8.529, 12.006], [9.921, 1.562, 11.984], [9.284, 5.6, 19.034], [10.211, 7.492, 13.696], [3.959, 6.269, 18.883], [0.597, 2.43, 16.113], [9.402, 5.801, 15.154], [5.458, 3.876, 15.404], [6.912, 7.223, 15.64], [2.204, 8.888, 17.406]]}, "notes_on_the_results": {"known_limit": "Where our DFT code holds a lanthanide's 4f shell in the core, it uses pslibrary's PAW files with an added f projector. That projector was set by agreement with VASP, so a repeat in VASP isn't wholly independent. "}, "run_times": ["melt and quench of 2 cells with the learned potential PET-MAD, 64 runs (165 atoms): 2,097 to 5,542 s each on 4 vCPUs (AMD EPYC, Intel Xeon).", "r²SCAN relaxation in our DFT code, 128 runs (165 atoms): 341 to 6,477 s each on 16 vCPUs (AMD EPYC, Intel Xeon).", "HSE06 single point in our DFT code, 4 runs (165 atoms): 601 to 777 s each on 16 vCPUs (AMD EPYC)."]}